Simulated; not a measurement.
{"formula": "Fr2KAm2Si4O14", "space_group": "Cmmm", "property": "magnetic ground state among collinear orders", "method": {"name": "r²SCAN", "program": "dft", "known_error": "On compounds of Ce, Yb and the actinides in our tests, it told rightly whether a magnet has a net moment or is an antiferromagnet in 29 of 41, and gave moments to 30 of 43 that have no magnetic order."}, "notes": ["The moments are spins alone, and a site's is that within a sphere whose radius is about 0.4 of its atom's shortest bond.", "A label such as O2 counts that element's sites, in the structure's order.", "The values with spin–orbit coupling rest on a further run, with no atom moved and the spins started along c. All the others leave it out.", "The polarisation is averaged over about 0.1 eV.", "Nearly all the compounds of Am and Fr from which the hull is built are copies of like elements' compounds, so a missing competing phase is likelier than usual.", "A partly filled 5f shell has several states in r²SCAN, and a calculation can end in one that is up to 0.1 eV per atom above the lowest, with another gap and another ranking of the magnetic orders. In our tests against measurement, r²SCAN bound trivalent americium too weakly, by about 0.8 eV for each Am atom, and tetravalent by 0.4. So it can make americium divalent where it really isn't.", "The moments on americium are the spins alone, without the orbital moment. In trivalent americium, the usual kind, the orbital moment cancels the spin, so americium may really have no moment.", "r²SCAN can give a metal moments that are too large, or that the real one lacks, and can choose the wrong order."], "caution": "Some of these results are doubtful; see the notes after them.", "structure": {"cell": {"a": 8.445, "b": 11.693, "c": 7.544}, "sites": [["Fr", "4i", 0, 0.2772, 0], ["K", "2c", 0.5, 0, 0.5], ["Am", "4f", 0.25, 0.25, 0.5], ["Si", "8o", 0.1917, 0, 0.2092], ["O", "4g", 0.2459, 0, 0], ["O", "4j", 0, 0.2484, 0.5], ["O", "4k", 0, 0, 0.213], ["O", "16r", 0.2366, 0.3852, 0.2957]], "relaxed_in": "r²SCAN", "starting_structure": "a guess, made by putting other elements into another crystal's structure, with its cell estimated from like compounds, by learned potentials and a fit to DFT's volumes"}, "values": {"magnetic_order": "ferromagnetic", "kind_of_order_is_decided_in_this_method": false, "net_moment_μB_per_formula_unit": 9.0, "magnetisation_T": 0.28, "site_moments_μB": {"Am": 4.25, "O2": -0.23}, "spin_polarisation_at_fermi_level_percent": 100, "whole_band_gap_of_the_insulating_spin_eV": 3.5, "with_spin_orbit": {"sizes_of_spin_moments_μB": {"Am": 4.03, "O": {"from": 0.0, "to": 0.2}}, "net_spin_moment_μB_per_formula_unit": 8.66}, "without_it_on_the_same_k_points": {"sizes_of_spin_moments_μB": {"Am": 4.26, "O": {"from": 0.0, "to": 0.25}}, "net_spin_moment_μB_per_formula_unit": 9.0}, "list_of_orders": [{"order": "spins opposed in none of the Am–Am pairs at 4.22 Å, all at 5.85 Å and none at 7.54 Å", "energy_meV_per_magnetic_atom": -0.6}, {"order": "spins opposed in none of the Am–Am pairs at 4.22 Å, none at 5.85 Å and all at 7.54 Å", "energy_meV_per_magnetic_atom": -0.2}, {"order": "parallel spins", "energy_meV_per_magnetic_atom": 0}, {"order": "spins opposed in none of the Am–Am pairs at 4.22 Å, all at 5.85 Å and all at 7.54 Å", "energy_meV_per_magnetic_atom": 9.5}, {"order": "spins opposed in all of the Am–Am pairs at 4.22 Å, none at 5.85 Å and all at 7.54 Å", "energy_meV_per_magnetic_atom": 115}]}, "ground_state": {"method": "r²SCAN", "program": "dft", "energy_above_hull_meV_per_atom": 0}, "notes_on_the_results": {"notes": ["By their coarse meshes of k-points, the list's energies can be several meV off.", "The magnetic order is undecided, since the lowest states are too close to rank with confidence. One of them has opposed spins and no net moment, and the values are for another. The pairs that O bridges at over 140° are Am–O–Am at 4.22 Å (179°).", "This is the lowest state found from nine collinear starts. The list's distances and energies, per Am, are from rougher runs with fewer k-points, on the structure relaxed from parallel spins. With the full k-points, and relaxed only where that promised a gain, the best other state lies 0.4 meV per Am higher. The list leaves out further states, from +35 up.", "It is a half-metal, with its gap in the minority spin. r²SCAN puts the filled 5f levels of americium too high and the empty ones too low, which can close a gap, and then makes its magnetic order and spin polarisation unreliable. Such salts are usually insulators, so the real crystal may well have a gap.", "Spin–orbit coupling takes the ground state's density of states at the Fermi level from 0.03 to 0.00 per eV per atom."]}}